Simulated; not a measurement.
{"material": "amorphous Hf₀.₉Ti₀.₁O₂ on monolayer WSe₂", "family": "amorphous insulators on monolayer channels", "design": {"channel": "WSe2", "host": "Hf", "guest": "Ti", "share": 0.1, "nitrogen": 0}, "what": "one periodic stack of amorphous Hf₀.₉Ti₀.₁O₂ and monolayer WSe₂, with two interfaces", "formula": "Hf36Ti4W12H8O84Se24", "method": "A stack is periodic, with one perfect trigonal prismatic sheet of 12 formula units between the two faces of a film of the insulator. The film was melted and quenched alone by the learned potential PET-MAD, with every mass set to 25 u, and four hydrogens on each face, which extra anions balance (two H₂O in an oxide). Restraints kept it within 21 Å, the anions apart, and each hydrogen on an anion near its face. That potential, with D3's dispersion, laid the sheet on the film and set the stack's height. Then r²SCAN+rVV10 relaxed its atoms for up to about eight steps at Γ, and r²SCAN at one other k-point lined up the sheet and the film's middle by the potentials at their atoms. The insulator's edges are medians over 6 cells of the glass alone, which PET-MAD quenched and r²SCAN relaxed. They are from PBE0 with 1/ε∞ of exact exchange, in one snapshot of PET-MAD's zero-point and 300 K vibrations. The sheet is cut from the 2H crystal, as r²SCAN+rVV10 relaxes that. Its edges are the free sheet's in HSE06, each moved as spin–orbit coupling moves r²SCAN's. The code is our DFT code, but for the crystal, the spin–orbit shifts and the glass's ε∞, which are VASP's.", "check_against_measurements": {"summary": "This method failed its check, against 20 barriers for holes by photoemission on MoS₂ and WS₂ of one or more layers. A change of insulator was 1.31 eV off (root mean square), where 0.5 was allowed and predicting no change gives 1.28. The values were 1.0 eV off, and the worst, one each of TiO₂ and ZnO, 2.5 eV. Three changes of channel on silica were 0.95 eV off, against 0.57. Six conduction edges by internal photoemission were from 0.4 eV too low to 1.4 eV too high. These figures are from before hydrogen was tethered to the anions in the melt. The channel's gap, which the barrier for electrons subtracts, is unchecked, as are the density, the permittivity and the bonds.", "properties": {}}, "caveats": ["The barriers rest on the dipoles of the film's faces, which the potential and the assumed amount of hydrogen set, and the standard errors leave that out. The potential feels no long-range field, and nothing keeps a film unpolarised. So a stack's barriers are for the film's middle, between faces whose own can differ by 2 eV. An insulator that is grown on a sheet may meet it quite differently, and its screening of the sheet's gap isn't included.", "A stack has a gap if r²SCAN gives it over 0.3 eV at its one k-point. The others are averaged in, and the mean is unsound if they are the majority.", "By our own rule, a cell is partly crystallised if its cations' strongest Bragg peak is over half a perfect crystal's. Glassy ones have 0.15 to 0.4 of it, and some lie between.", "The hybrid's gaps of these glasses can miss those of real films by about 2 eV either way. Silica's is 9.9 eV against a measured 8.9 (Afanas'ev and Stesmans, 2000).", "The quick quench leaves defects in some films, such as molecules of water, or silicon with under four anions."], "this_stack": {"electron_barrier_ev": 1.647, "hole_barrier_ev": 2.412, "r2scan_gap_at_one_k_point_ev": 2.255}, "mean_of_all_stacks": {"electron_barrier_ev": 1.17, "hole_barrier_ev": 2.893, "percent_with_a_gap": 100.0}, "partly_crystallised": false, "strongest_bragg_peak_of_the_cations": 0.21, "closest_pair_across_without_hydrogen": {"atoms": "Se–O", "angstrom": 2.78}, "hydrogens_on_no_anion": 0, "oxygens_with_two_or_more_hydrogens": 0, "quench_ps": 14.1, "structure_from_learned_potential": {"lattice_angstrom": [[11.424, 0.0, 0.0], [-5.712, 9.894, 0.0], [0.0, 0.0, 23.399]], "sites_fractional": [["W", 0.125, 0.6495, 0.0713], ["Se", 0.7929, 0.3185, 0.9996], ["Se", 0.7917, 0.3183, 0.1406], ["W", 0.2926, 0.9855, 0.0718], ["Se", 0.9595, 0.6514, 0.0001], ["Se", 0.96, 0.6509, 0.1426], ["W", 0.126, 0.1514, 0.0716], ["Se", 0.7898, 0.814, 0.0024], ["Se", 0.7936, 0.8186, 0.1438], ["W", 0.2922, 0.4842, 0.0724], ["Se", 0.9586, 0.1503, 0.0003], ["Se", 0.9586, 0.1515, 0.1425], ["W", 0.4606, 0.8174, 0.0718], ["Se", 0.1273, 0.4845, 0.0001], ["Se", 0.1245, 0.4837, 0.1429], ["W", 0.4582, 0.3175, 0.0728], ["Se", 0.1254, 0.984, 0.0007], ["Se", 0.1255, 0.9849, 0.1422], ["W", 0.6245, 0.65, 0.0737], ["Se", 0.293, 0.3181, 0.001], ["Se", 0.2913, 0.3171, 0.1436], ["W", 0.7922, 0.9837, 0.0718], ["Se", 0.4595, 0.6499, 0.0017], ["Se", 0.4581, 0.6509, 0.144], ["W", 0.6264, 0.1512, 0.0708], ["Se", 0.2932, 0.8181, 0.0012], ["Se", 0.2922, 0.817, 0.1414], ["W", 0.7931, 0.4853, 0.0713], ["Se", 0.459, 0.1517, 0.0006], ["Se", 0.4604, 0.1512, 0.1429], ["W", 0.9592, 0.8171, 0.0721], ["Se", 0.6239, 0.4834, 0.0027], ["Se", 0.6267, 0.4837, 0.1438], ["W", 0.9596, 0.3185, 0.071], ["Se", 0.6262, 0.9835, 0.0002], ["Se", 0.6272, 0.9854, 0.1422], ["Hf", 0.846, 0.8857, 0.3143], ["O", 0.8672, 0.5891, 0.6655], ["O", 0.8571, 0.2899, 0.2528], ["Ti", 0.3915, 0.1395, 0.4261], ["O", 0.8465, 0.6013, 0.2831], ["O", 0.4173, 0.069, 0.3599], ["O", 0.8531, 0.0796, 0.4521], ["O", 0.286, 0.5354, 0.6705], ["Hf", 0.4463, 0.7405, 0.8192], ["Hf", 0.8981, 0.4249, 0.6416], ["O", 0.818, 0.8843, 0.6757], ["Hf", 0.7256, 0.7492, 0.8278], ["O", 0.3611, 0.0489, 0.692], ["O", 0.3662, 0.3848, 0.5274], ["O", 0.9633, 0.9189, 0.4906], ["Hf", 0.6962, 0.2269, 0.771], ["O", 0.3898, 0.3483, 0.8513], ["Hf", 0.3134, 0.9101, 0.543], ["O", 0.289, 0.5502, 0.805], ["O", 0.9084, 0.8103, 0.5935], ["O", 0.1584, 0.8116, 0.3408], ["Hf", 0.8206, 0.4209, 0.2969], ["Hf", 0.5321, 0.4518, 0.5722], ["Hf", 0.8956, 0.1916, 0.545], ["O", 0.6085, 0.0435, 0.7233], ["O", 0.0793, 0.196, 0.5137], ["O", 0.9084, 0.2504, 0.3593], ["Hf", 0.0484, 0.7362, 0.6181], ["O", 0.6268, 0.3275, 0.2782], ["Hf", 0.7731, 0.2029, 0.4221], ["Hf", 0.4699, 0.5872, 0.6923], ["Hf", 0.1755, 0.584, 0.7354], ["Hf", 0.5683, 0.9105, 0.3189], ["O", 0.693, 0.5766, 0.8752], ["O", 0.7818, 0.0138, 0.2887], ["O", 0.9064, 0.3393, 0.4822], ["O", 0.4003, 0.8558, 0.863], ["O", 0.1714, 0.2835, 0.4132], ["Hf", 0.4232, 0.9211, 0.6727], ["O", 0.0285, 0.0836, 0.3379], ["O", 0.6992, 0.9223, 0.8112], ["Hf", 0.8947, 0.0935, 0.8296], ["O", 0.2772, 0.9854, 0.2516], ["O", 0.582, 0.7197, 0.7574], ["O", 0.0445, 0.6251, 0.7756], ["O", 0.9552, 0.5601, 0.5677], ["O", 0.1763, 0.727, 0.5057], ["O", 0.6336, 0.7672, 0.3174], ["O", 0.1758, 0.4936, 0.5078], ["O", 0.6531, 0.7823, 0.4365], ["O", 0.8627, 0.5907, 0.4576], ["Hf", 0.232, 0.3015, 0.3299], ["Hf", 0.6605, 0.4145, 0.4331], ["Hf", 0.7086, 0.7955, 0.5978], ["Hf", 0.2371, 0.3453, 0.7943], ["O", 0.9895, 0.8789, 0.2727], ["O", 0.8622, 0.9223, 0.8815], ["O", 0.056, 0.8408, 0.692], ["O", 0.012, 0.3157, 0.6139], ["O", 0.6855, 0.6494, 0.5323], ["O", 0.1999, 0.0549, 0.4097], ["Hf", 0.0238, 0.0737, 0.431], ["O", 0.3842, 0.4841, 0.3257], ["O", 0.0582, 0.5323, 0.2883], ["O", 0.4869, 0.0182, 0.5925], ["O", 0.1133, 0.3696, 0.7363], ["O", 0.6319, 0.0102, 0.3919], ["Hf", 0.5915, 0.1988, 0.5466], ["Hf", 0.5795, 0.4208, 0.8092], ["Hf", 0.6955, 0.9234, 0.724], ["O", 0.5512, 0.0374, 0.2685], ["O", 0.374, 0.7671, 0.2744], ["O", 0.5822, 0.8121, 0.5468], ["Hf", 0.5139, 0.6219, 0.3786], ["Hf", 0.0021, 0.5456, 0.4875], ["Hf", 0.9207, 0.6778, 0.7427], ["O", 0.0831, 0.5831, 0.6632], ["O", 0.3604, 0.3697, 0.6408], ["O", 0.4568, 0.3145, 0.4116], ["O", 0.8464, 0.0029, 0.5706], ["O", 0.6475, 0.3085, 0.8369], ["Hf", 0.2123, 0.6814, 0.3336], ["O", 0.7729, 0.2707, 0.589], ["O", 0.297, 0.1829, 0.298], ["O", 0.552, 0.6969, 0.8699], ["O", 0.5217, 0.2845, 0.613], ["O", 0.4333, 0.4329, 0.7493], ["O", 0.5997, 0.6001, 0.6343], ["O", 0.1082, 0.3132, 0.2749], ["O", 0.6953, 0.1062, 0.511], ["O", 0.403, 0.7409, 0.3768], ["Hf", 0.4666, 0.1471, 0.2823], ["O", 0.2047, 0.1964, 0.7284], ["O", 0.26, 0.8094, 0.6209], ["O", 0.353, 0.7689, 0.7383], ["O", 0.0794, 0.1028, 0.6338], ["O", 0.7828, 0.3805, 0.3805], ["O", 0.1378, 0.5939, 0.4101], ["Ti", 0.9242, 0.2011, 0.2902], ["Hf", 0.6248, 0.9182, 0.4779], ["O", 0.9008, 0.8656, 0.391], ["O", 0.9048, 0.0785, 0.7448], ["Ti", 0.0162, 0.9792, 0.567], ["O", 0.8325, 0.3485, 0.7181], ["O", 0.4268, 0.8674, 0.4816], ["Hf", 0.0101, 0.9909, 0.7093], ["O", 0.7279, 0.5946, 0.7741], ["O", 0.6012, 0.212, 0.4482], ["Hf", 0.7984, 0.7322, 0.4605], ["O", 0.9162, 0.8472, 0.7784], ["O", 0.377, 0.5439, 0.4446], ["O", 0.0924, 0.2148, 0.8435], ["O", 0.8093, 0.2, 0.8285], ["O", 0.1505, 0.9274, 0.5689], ["O", 0.3872, 0.0945, 0.5052], ["O", 0.6599, 0.5789, 0.4012], ["O", 0.5596, 0.8124, 0.6605], ["Ti", 0.2313, 0.3753, 0.4855], ["Hf", 0.4067, 0.2387, 0.6877], ["Hf", 0.3032, 0.6696, 0.4599], ["O", 0.6332, 0.3923, 0.5189], ["Hf", 0.1635, 0.318, 0.6603], ["O", 0.5624, 0.298, 0.7388], ["Hf", 0.1566, 0.9811, 0.3222], ["H", 0.9229, 0.6898, 0.2749], ["H", 0.076, 0.4612, 0.2749], ["H", 0.2714, 0.902, 0.2402], ["H", 0.3684, 0.7803, 0.2339], ["H", 0.3662, 0.3108, 0.8892], ["H", 0.6504, 0.5665, 0.912], ["H", 0.9399, 0.926, 0.8994], ["H", 0.4253, 0.8979, 0.8999]]}, "structure_after_r2scan": {"lattice_angstrom": [[11.424, 0.0, 0.0], [-5.712, 9.894, 0.0], [0.0, 0.0, 23.399]], "sites_fractional": [["W", 0.0775, 0.6203, 0.0683], ["Se", 0.7455, 0.2885, 0.9954], ["Se", 0.7426, 0.287, 0.1383], ["W", 0.2457, 0.9552, 0.0687], ["Se", 0.912, 0.6216, 0.9967], ["Se", 0.9111, 0.6196, 0.14], ["W", 0.0786, 0.1211, 0.0684], ["Se", 0.7437, 0.7855, 0.9984], ["Se", 0.7454, 0.7879, 0.1408], ["W", 0.2446, 0.4543, 0.0687], ["Se", 0.9115, 0.1213, 0.997], ["Se", 0.9121, 0.1221, 0.1397], ["W", 0.4118, 0.7868, 0.0683], ["Se", 0.0785, 0.4547, 0.9967], ["Se", 0.0774, 0.4539, 0.1397], ["W", 0.4108, 0.2875, 0.0686], ["Se", 0.0786, 0.9539, 0.9975], ["Se", 0.0791, 0.9551, 0.1401], ["W", 0.577, 0.6207, 0.0696], ["Se", 0.2446, 0.2879, 0.997], ["Se", 0.2448, 0.2875, 0.1402], ["W", 0.7454, 0.9538, 0.0685], ["Se", 0.4112, 0.6201, 0.9971], ["Se", 0.4103, 0.6204, 0.1407], ["W", 0.5792, 0.1212, 0.0669], ["Se", 0.2448, 0.7876, 0.9973], ["Se", 0.2445, 0.7871, 0.1395], ["W", 0.745, 0.4543, 0.0678], ["Se", 0.411, 0.1211, 0.9965], ["Se", 0.4155, 0.1233, 0.1391], ["W", 0.9119, 0.7873, 0.0691], ["Se", 0.5763, 0.4536, 0.9983], ["Se", 0.5785, 0.4537, 0.1403], ["W", 0.9109, 0.2884, 0.068], ["Se", 0.579, 0.9527, 0.9965], ["Se", 0.5791, 0.9548, 0.1391], ["Hf", 0.8581, 0.9005, 0.317], ["O", 0.8822, 0.5959, 0.6664], ["O", 0.8709, 0.3051, 0.2417], ["Ti", 0.4027, 0.1452, 0.4278], ["O", 0.8711, 0.5974, 0.2866], ["O", 0.4288, 0.0721, 0.3621], ["O", 0.8726, 0.0984, 0.4493], ["O", 0.2997, 0.5424, 0.6714], ["Hf", 0.4597, 0.7482, 0.8203], ["Hf", 0.9147, 0.4323, 0.642], ["O", 0.8335, 0.8962, 0.6759], ["Hf", 0.7392, 0.7556, 0.8293], ["O", 0.3766, 0.0576, 0.6931], ["O", 0.3827, 0.3944, 0.528], ["O", 0.9729, 0.9276, 0.4925], ["Hf", 0.7115, 0.2361, 0.7717], ["O", 0.4002, 0.3475, 0.8514], ["Hf", 0.3273, 0.9184, 0.5446], ["O", 0.3021, 0.5574, 0.8064], ["O", 0.9204, 0.8161, 0.5947], ["O", 0.1691, 0.8169, 0.342], ["Hf", 0.8421, 0.4193, 0.3027], ["Hf", 0.546, 0.4608, 0.5743], ["Hf", 0.9118, 0.2023, 0.5451], ["O", 0.6243, 0.0523, 0.7247], ["O", 0.0947, 0.2068, 0.5145], ["O", 0.8966, 0.2683, 0.3473], ["Hf", 0.0624, 0.7422, 0.6188], ["O", 0.6443, 0.326, 0.2893], ["Hf", 0.7876, 0.2174, 0.4219], ["Hf", 0.4839, 0.5972, 0.6936], ["Hf", 0.1893, 0.591, 0.7366], ["Hf", 0.5796, 0.9216, 0.3192], ["O", 0.695, 0.581, 0.8777], ["O", 0.7908, 0.0238, 0.286], ["O", 0.9233, 0.3496, 0.4831], ["O", 0.4165, 0.8684, 0.8623], ["O", 0.1821, 0.293, 0.4133], ["Hf", 0.4391, 0.9303, 0.6734], ["O", 0.0401, 0.0921, 0.3401], ["O", 0.7136, 0.9299, 0.8128], ["Hf", 0.9083, 0.1006, 0.8319], ["O", 0.2831, 0.9918, 0.253], ["O", 0.5967, 0.7286, 0.7591], ["O", 0.0597, 0.6342, 0.7764], ["O", 0.9685, 0.5655, 0.5687], ["O", 0.1881, 0.734, 0.5086], ["O", 0.6461, 0.7793, 0.3197], ["O", 0.1909, 0.5014, 0.5097], ["O", 0.6637, 0.7927, 0.4375], ["O", 0.8734, 0.6044, 0.462], ["Hf", 0.2364, 0.3051, 0.3296], ["Hf", 0.6717, 0.4251, 0.4355], ["Hf", 0.7198, 0.8054, 0.5986], ["Hf", 0.2507, 0.3523, 0.795], ["O", 0.994, 0.8799, 0.2764], ["O", 0.878, 0.9252, 0.8821], ["O", 0.0692, 0.8474, 0.6926], ["O", 0.0268, 0.3246, 0.615], ["O", 0.695, 0.6594, 0.5339], ["O", 0.212, 0.0614, 0.4114], ["Hf", 0.0379, 0.0826, 0.4327], ["O", 0.3877, 0.4902, 0.3279], ["O", 0.0809, 0.534, 0.2905], ["O", 0.5027, 0.027, 0.5937], ["O", 0.1275, 0.3771, 0.7366], ["O", 0.6471, 0.022, 0.3919], ["Hf", 0.6068, 0.2078, 0.548], ["Hf", 0.5922, 0.4267, 0.8108], ["Hf", 0.7117, 0.9328, 0.7257], ["O", 0.5592, 0.0443, 0.2672], ["O", 0.387, 0.7762, 0.2756], ["O", 0.5947, 0.8242, 0.5477], ["Hf", 0.5232, 0.6303, 0.3788], ["Hf", 0.0119, 0.5552, 0.4873], ["Hf", 0.9344, 0.6845, 0.7433], ["O", 0.0998, 0.5928, 0.6639], ["O", 0.3765, 0.3793, 0.6415], ["O", 0.4672, 0.3198, 0.414], ["O", 0.8591, 0.0118, 0.5702], ["O", 0.6644, 0.3184, 0.8379], ["Hf", 0.2261, 0.6888, 0.3352], ["O", 0.7874, 0.2781, 0.5901], ["O", 0.3078, 0.1895, 0.3014], ["O", 0.5652, 0.707, 0.8716], ["O", 0.537, 0.2924, 0.6147], ["O", 0.4476, 0.4421, 0.7504], ["O", 0.6145, 0.6097, 0.6364], ["O", 0.1133, 0.3132, 0.2724], ["O", 0.7115, 0.1166, 0.5111], ["O", 0.4146, 0.7498, 0.3785], ["Hf", 0.4764, 0.1534, 0.2856], ["O", 0.2194, 0.2045, 0.7289], ["O", 0.2757, 0.8195, 0.6224], ["O", 0.3677, 0.7752, 0.7384], ["O", 0.0915, 0.1096, 0.6347], ["O", 0.8073, 0.4037, 0.3889], ["O", 0.1499, 0.6041, 0.4124], ["Ti", 0.9265, 0.2106, 0.2803], ["Hf", 0.6359, 0.9293, 0.4781], ["O", 0.9135, 0.8756, 0.3932], ["O", 0.9209, 0.0855, 0.7475], ["Ti", 0.0285, 0.9844, 0.5686], ["O", 0.848, 0.3574, 0.719], ["O", 0.4382, 0.8762, 0.4822], ["Hf", 0.0242, 0.998, 0.7103], ["O", 0.744, 0.6006, 0.7768], ["O", 0.6167, 0.2225, 0.4496], ["Hf", 0.8082, 0.7426, 0.4617], ["O", 0.9275, 0.8533, 0.7782], ["O", 0.3893, 0.5526, 0.4454], ["O", 0.1061, 0.2233, 0.8445], ["O", 0.8232, 0.2069, 0.8289], ["O", 0.1632, 0.9342, 0.5698], ["O", 0.4017, 0.1031, 0.5071], ["O", 0.668, 0.5873, 0.4033], ["O", 0.575, 0.8209, 0.6618], ["Ti", 0.2468, 0.3848, 0.486], ["Hf", 0.4221, 0.2475, 0.6887], ["Hf", 0.3148, 0.6769, 0.4621], ["O", 0.6471, 0.4015, 0.5212], ["Hf", 0.1785, 0.3261, 0.661], ["O", 0.5763, 0.3054, 0.74], ["Hf", 0.1645, 0.9843, 0.324], ["H", 0.9333, 0.6919, 0.2785], ["H", 0.1022, 0.4669, 0.2748], ["H", 0.2717, 0.9076, 0.2389], ["H", 0.3814, 0.7967, 0.236], ["H", 0.3725, 0.3009, 0.8876], ["H", 0.6386, 0.5745, 0.9097], ["H", 0.9574, 0.9282, 0.8981], ["H", 0.4584, 0.9302, 0.8934]]}, "definitions": "The barrier for holes is the channel's valence edge less the insulator's, and that for electrons is the insulator's conduction edge less the channel's. By our own rule, the glass's valence edge passes over one filled level for every 20 anions, which in oxides usually puts it 0.2 to 0.7 eV under the highest, and with nitrogen can put it further. Its conduction edge passes over up to as many empty levels that are spread over fewer than ten atoms.", "run_times": ["r²SCAN and HSE06 on the channel in our DFT code, 2 runs (3 to 12 atoms): 24 to 45 s each on 16 vCPUs (AMD EPYC, Intel Xeon).", "melt, quench and vibrations of the glass with PET-MAD, 6 runs (99 atoms): 1,401 to 1,451 s each on 4 vCPUs (AMD EPYC).", "r²SCAN relaxation of the glass in our DFT code, 6 runs (99 atoms): 182 to 562 s each on 16 vCPUs (AMD EPYC).", "levels of the glass in our DFT code, once with HSE06 and twice with dielectric-dependent PBE0, 6 runs (99 atoms): 435 to 839 s each on 16 vCPUs (AMD EPYC, Intel Xeon).", "melt and quench of the film with PET-MAD, 16 runs (132 atoms): 1,565 to 3,953 s each on 4 vCPUs (AMD EPYC).", "relaxation of the sheet on the film with PET-MAD and D3, 16 runs (168 atoms): 408 to 950 s each on 4 vCPUs (AMD EPYC).", "r²SCAN+rVV10 relaxation of the stack in our DFT code, 16 runs (168 atoms): 95 to 374 s each on 16 vCPUs (AMD EPYC, Intel Xeon)."]}